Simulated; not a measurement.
{"formula": "MnCo4Al5", "space_group": "P4/mmm", "property": "pair of antisites", "of": {"defect": "two of Al, Co and Mn on each other's sites", "charge": 0}, "method": {"name": "r²SCAN supercell, relaxed in a fixed cell", "program": "dft", "known_error": "It wasn't checked against measurement; in our tests larger cells changed it by up to 0.52 eV, and may change it by more where the two atoms aren't neighbours or leave their sites."}, "notes": ["An element's sites are numbered in the order in which the structure lists them.", "The remaining notes are on the crystal's structure and ground state.", "r²SCAN puts the magnetic metals Cr, Fe and Co too low in energy beside many of their compounds, so one that has been made can seem unstable, most of all where that element is among its competing phases.", "r²SCAN can give a metal moments that are too large, or that the real one lacks, and can choose the wrong order."], "values": {"energy_to_exchange_two_nearby_atoms_eV": null}, "structure": {"cell": {"a": 2.855, "c": 14.416}, "sites": [["Mn", "1a", 0, 0, 0], ["Co", "2g", 0, 0, 0.2081], ["Co", "2g", 0, 0, 0.403], ["Al", "1d", 0.5, 0.5, 0.5], ["Al", "2h", 0.5, 0.5, 0.1136], ["Al", "2h", 0.5, 0.5, 0.306]], "relaxed_in": "r²SCAN", "starting_structure": "a calculated one from the Alexandria database"}, "ground_state": {"method": "r²SCAN", "program": "dft", "energy_above_hull_meV_per_atom": 10, "magnetic_order": "antiferromagnetic"}, "notes_on_the_results": {"notes": ["Its energy isn't settled. It changes the moments of atoms over 5.0 Å away by up to 0.5 μB, so the supercell has left the crystal's magnetic state. In a supercell of 160 atoms that repeats every 8.1 Å, the calculation gave 0.55 eV for the exchange of Co2–Mn (5.81 Å). The cell's net moment changed by 6.64 μB. A lone swap's energy in this crystal may be very different, so nothing here counts as a value. A learned potential (PET-OMat) gave DFT its first guess."]}, "run_times": {"this_property": ["Choice of a supercell: 1 s on 16 vCPUs (AMD EPYC).", "The learned potential PET-OMat, relaxations of a supercell with an antisite pair (160 atoms, 12 defect positions): 51 s on 16 vCPUs (AMD EPYC).", "r²SCAN relaxation in a fixed cell, 5 runs (160 atoms, 16 k-points, spin-polarised): from 4.3 min (4 steps) to 20 min (5 steps) on 16 vCPUs (Intel Xeon), summing to 59 min.", "r²SCAN single point, 9 runs (spin-polarised): from 37 s (20 atoms, 576 k-points) to 33 min (160 atoms, 72 k-points) on 16 vCPUs (Intel Xeon), summing to 92 min.", "r²SCAN single point (20 atoms, 128 k-points, spin-polarised): 32 s on 4 vCPUs (Intel Xeon).", "Together these used 41 vCPU-hours.", "Its runs, timed or not, include those on the perfect crystal."]}}